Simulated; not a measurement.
{"material": "Pt₃Ga with Sb on 4 of 8 Ga sites", "family": "alloyed compounds of solder joints and wire bonds", "design": {"compound": "Pt3Ga", "pad_additive": "none", "pad_percent": 20, "solder_additive": "Sb", "solder_percent": 50}, "formula": "Pt6GaSb", "started_from": "a measured structure of the plain compound (Chattopadhyay and Schubert, Journal of the Less-Common Metals 41, 19, 1975; Crystallography Open Database 1523390)", "space_group_of_that_start": "P4/mbm", "method": "r²SCAN, at 0 K, with the cell and atoms relaxed and without spin–orbit coupling. Most runs of bands are", "check_against_measurements": {"summary": "For plain compounds the change of volume passed its check against diffraction, where differences between two missed by 1.6 percentage points (root mean square, 106 crystals), or 2.1 for those of Fe and Co (19). So did an additive's effect on it in alloys without Fe or Co, missing by 0.8 in 10 series. The heat was compared with calorimetry on 52 crystals, and on 11 additions, whose effects it missed by 3.7 kJ for each mole of atoms, against a bar of 2.5, and the energy above rivals is unchecked.", "properties": {"change of volume": {"bar": "missed, with an error in an additive's effect of 1.01 percentage points in alloys with Fe or Co, the only ones that missed, against a bar of 1 and 1.7 for predicting no change", "least_change_taken_as_resolved": "2.2 percentage points"}, "heat of reaction": {"bar": "missed, with an error in a change of 11 kJ for each mole of atoms, against a bar of 8 and 27 for predicting no change", "least_change_taken_as_resolved": "11.1 kJ/mol of atoms"}}}, "warnings": "The compound is in the lowest of the ordered structures that were tried, which isn't always the one that is known, and it may form only when hot or under pressure. Most measured compounds of Cu, Ni, Fe and Co give out more heat than is calculated, so a positive heat needn't mean that one doesn't form. The rivals are the elements and a list of binary compounds, calculated in the same way, with no solid solutions or ternary compounds. Phonons aren't tested.", "volume_change_on_forming_from_the_solid_elements_percent": -11.14, "heat_of_formation_kJ_per_mole_of_atoms": -33.3, "energy_above_its_rivals_kJ_per_mole_of_atoms": 1.28, "rivals_lowest_mixture_by_shares_of_the_atoms": {"Pt": 0.187, "Pt3Ga": 0.5, "Pt3Sb2": 0.312}, "largest_move_of_an_atom_on_relaxing_angstrom": 0.16, "largest_strain_of_the_cells_shape_percent": 0.6, "passes_the_test_of_stability": true, "test_of_stability": "On relaxing, no atom moves by over 0.6 Å and the cell's shape strains by at most 12%. The crystal also lies at most 5 kJ for each mole of atoms above its rivals, or, if the compound without additives already lies above its own rivals, at most 5 kJ more than that.", "volume_cubic_angstrom_per_atom": 15.832, "density_g_per_cm3": 17.857, "structure_before_relaxing": {"cell_angstrom": [[5.61, 0.0, 0.0], [0.0, 5.61, 0.0], [0.0, 0.0, 8.0849]], "symbols": ["Pt", "Pt", "Pt", "Pt", "Pt", "Pt", "Pt", "Pt", "Pt", "Pt", "Pt", "Pt", "Ga", "Sb", "Ga", "Sb"], "fractional_positions": [[0.0, 0.0, 0.249], [0.0, 0.0, 0.751], [0.5, 0.5, 0.751], [0.5, 0.5, 0.249], [0.21, 0.71, 0.0], [0.79, 0.29, 0.0], [0.29, 0.21, 0.0], [0.71, 0.79, 0.0], [0.269, 0.769, 0.5], [0.731, 0.231, 0.5], [0.231, 0.269, 0.5], [0.769, 0.731, 0.5], [0.0, 0.5, 0.242], [0.0, 0.5, 0.758], [0.5, 0.0, 0.242], [0.5, 0.0, 0.758]]}, "structure_after_relaxing": {"cell_angstrom": [[5.6197, 0.0, 0.0], [0.0, 5.6197, 0.0], [0.0, 0.0, 8.0211]], "symbols": ["Pt", "Pt", "Pt", "Pt", "Pt", "Pt", "Pt", "Pt", "Pt", "Pt", "Pt", "Pt", "Ga", "Sb", "Ga", "Sb"], "fractional_positions": [[0.0, 0.0, 0.25006], [0.0, 0.0, 0.74995], [0.5, 0.5, 0.74995], [0.5, 0.5, 0.25006], [0.21359, 0.71359, 0.00877], [0.78641, 0.28641, 0.00877], [0.28641, 0.21359, 0.00877], [0.71359, 0.78641, 0.00877], [0.28673, 0.78673, 0.49123], [0.71327, 0.21327, 0.49123], [0.21327, 0.28673, 0.49123], [0.78673, 0.71327, 0.49123], [0.0, 0.5, 0.2499], [0.0, 0.5, 0.75009], [0.5, 0.0, 0.2499], [0.5, 0.0, 0.75009]]}, "unchecked_band_gap_on_the_k_mesh_eV_negative_for_an_overlap": {"r²SCAN": -0.2, "HSE06 (r²SCAN's plus their difference on a coarser mesh)": -0.18}, "additives_sites": "One ordered arrangement, the lowest that the learned potential PET-MAD found on relaxing candidates. It also gave the starting volume.", "unused_percentage": "Where the design's additive is \"none\", nothing is added, and the percentage beside it has no effect.", "run_times": ["search of arrangements with the learned potential PET-MAD (32 atoms): 122 s on 16 vCPUs (AMD EPYC).", "r²SCAN relaxation of the cell, 2 runs (16 atoms): 56 to 173 s each on 16 vCPUs (AMD EPYC, Intel Xeon).", "r²SCAN bands in the DFT code, 2 runs (16 atoms): 15 to 65 s each on 16 vCPUs (Intel Xeon).", "HSE06 bands in the DFT code (16 atoms): 236 s on 16 vCPUs (Intel Xeon)."]}